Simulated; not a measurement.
{"series": "AlH3(N(CH3)3)* → AlH2(N(CH3)3)* + H* on Al₃Ta(110)", "what_changes": "the layer that covers the face", "about": "These values are gathered from the members' own records, and the series may have further members that aren't given here. A pair of members is compared in the methods that have both. The methods disagree on it if two put it in opposite orders, each by more than any stated margin, and it's otherwise too close to tell if one is within that margin. Signs are counted likewise. A percentage is null where the mean size is within the margin. Agreement between methods doesn't show that they're right.", "quantities": [{"quantity": "the top above the free molecule, in eV", "methods_and_checks": ["Plane-wave PAW DFT. rev-vdW-DF2 made the structures and vibrations, from starts that learned potentials proposed, and r²SCAN+rVV10, optB88-vdW and RPBE are single points on those structures. optB88-vdW is close kin to rev-vdW-DF2, so their agreement shows little. RPBE has no dispersion, so it binds large fragments too weakly, to the slab and to each other. A star marks what is adsorbed. Energies are electronic, with no zero-point energy unless they say so. PET-MAD ran with D3 dispersion. A covered cell keeps its whole layer, and no barrier to getting through that is counted. Against 15 barriers of small molecules on Ru, Rh, Ir and NiAl, derived from measurements (three are those of functionals that match molecular beams, one of them RPBE), the mean absolute error was 0.41 eV (46% of the mean size) in rev-vdW-DF2, 0.50 (55%) in r²SCAN+rVV10, 0.35 (39%) in optB88-vdW and 0.16 (18%) in RPBE. On average rev-vdW-DF2 put the 7 from the gas 0.56 eV (77%) too low, the 5 splittings on the surface 0.29 eV (31%) too low and the 3 recombinations 0.28 eV (22%) too high. In rev-vdW-DF2, 29 differences between them of over 0.2 eV (0.87 on average) were 58% off, and 86% had the right sign. So rev-vdW-DF2 missed our pass mark (0.2 eV and 25%, with differences under 50% off and 85% right in sign). RPBE met it. Trends between faces are barely tested. No measured case had a halogen, a precursor or a large ligand, or was on Mo or a silicide. That check is of clean faces. Among spectators only two values were checked, water's binding among O on Ru and CO's barrier to burning among O on Rh (with 0.44 of a layer, against the measured 0.5), and the mean absolute error was 0.18 eV (20% of the mean size) in rev-vdW-DF2, 0.33 (37%) in r²SCAN+rVV10, 0.18 (21%) in optB88-vdW and 0.27 (30%) in RPBE. These are too few for a pass."], "members": [{"member": "none", "note": "The saddle's mode hardly changes the reacting Al–H distance, so it's mainly another motion, such as a turn, a slide or an approach to the slab.", "rev-vdW-DF2": -1.48, "r²SCAN+rVV10": -1.71, "optB88-vdW": -1.4, "RPBE": -0.62}, {"member": "N(CH3)2*, 5 in the cell, or 3.6 a nm²", "note": "On the lowest proposed path DFT couldn't converge this step's saddle, so the barrier is only an estimate, which may be too high or too low. Its own record lists doubts. ", "r²SCAN+rVV10": -0.82, "optB88-vdW": -0.65, "RPBE": 0.89}, {"member": "I*, 8 in the cell, or 5.7 a nm²", "note": "Its own record lists doubts. ", "r²SCAN+rVV10": -1.37, "optB88-vdW": -1.34, "RPBE": 0.1}, {"member": "Br*, 10 in the cell, or 7.2 a nm²", "note": "Its own record lists doubts. ", "r²SCAN+rVV10": -0.66, "optB88-vdW": -0.24, "RPBE": 1.22}, {"member": "CH3*, 10 in the cell, or 7.2 a nm²", "note": "On the lowest proposed path DFT couldn't converge this step's saddle, so the barrier is only an estimate, which may be too high or too low. Its own record lists doubts. ", "rev-vdW-DF2": -1.06, "r²SCAN+rVV10": -1.36, "optB88-vdW": -1.01, "RPBE": 0.57}, {"member": "Cl*, 10 in the cell, or 7.2 a nm²", "note": "Its own record lists doubts. ", "r²SCAN+rVV10": -1.73, "optB88-vdW": -1.53, "RPBE": 0.04}, {"member": "CH3O*, 12 in the cell, or 8.6 a nm²", "note": "On the lowest proposed path DFT couldn't converge this step's saddle, so the barrier is only an estimate, which may be too high or too low. Its own record lists doubts. ", "r²SCAN+rVV10": 0.07, "optB88-vdW": -0.07, "RPBE": 1.55}, {"member": "F*, 21 in the cell, or 15.1 a nm²", "note": "Its own record lists doubts. ", "rev-vdW-DF2": -1.29, "r²SCAN+rVV10": -1.34, "optB88-vdW": -1.54, "RPBE": -0.58}, {"member": "Al*, 24 in the cell, or 17.2 a nm²", "rev-vdW-DF2": -0.48, "r²SCAN+rVV10": -0.71, "optB88-vdW": -0.43, "RPBE": 0.36}, {"member": "Ta*, 25 in the cell, or 17.9 a nm²", "note": "On the lowest proposed path DFT found no saddle, and its start relaxed straight to the products. Its own record lists doubts.", "r²SCAN+rVV10": -4.64, "optB88-vdW": -3.89, "RPBE": -3.08}]}]}